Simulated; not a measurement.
{"formula": "GeO2", "space_group": "C2/m", "property": "effective masses", "method": {"name": "r²SCAN without spin–orbit coupling or phonons, as the bare bands' conductivity masses, averaged over each edge's carriers at 300 K", "program": "The DFT code and BoltzTraP2 26.3.1", "known_error": "In our tests against HSE06 with spin–orbit coupling, r²SCAN's mean masses were 8% off for the electrons of 12 semiconductors and 13% off for the holes of nine, which were mostly too light."}, "notes": ["A carrier's mass is the harmonic mean over directions.", "The distance to the next band is the least at one k-point, among the states within 0.1 eV of the edge.", "Coordinates of k are in the reciprocal axes of the conventional cell.", "The remaining notes are on the crystal's structure and ground state.", "The gap in r²SCAN is typically 20 to 30% too narrow, by our tests."], "values": {"electron_mass_mₑ": 0.3, "electron_masses_by_direction_mₑ": {"along b": 0.26, "at 7° from [10−1]": 0.31, "at 24° from the normal to the ab plane": 0.35}, "electron_density_of_states_mass_mₑ": 0.3, "effective_density_of_conduction_states_at_300_K_per_cm3": 4.1e+18, "conduction_bottom_at": "Γ", "distance_to_the_next_conduction_band_eV": 2.83, "hole_mass_mₑ": 2.9, "hole_masses_by_direction_mₑ": {"at 9° from c": 1.6, "along b": 3.9, "at 9° from the normal to the bc plane": 7.7}, "hole_density_of_states_mass_mₑ": 4.2, "effective_density_of_valence_states_at_300_K_per_cm3": 2.1e+20, "valence_top_at": "zone-boundary point k = (1, 0, 0)", "distance_to_the_next_valence_band_eV": 0.1}, "structure": {"cell": {"a": 13.656, "b": 2.869, "c": 4.493, "beta": 92.53}, "sites": [["Ge", "2a", 0, 0, 0], ["Ge", "4i", 0.3416, 0, 0.4743], ["O", "4i", 0.0974, 0, 0.3151], ["O", "4i", 0.2265, 0, 0.7136], ["O", "4i", 0.4368, 0, 0.1829]], "relaxed_in": "r²SCAN", "starting_structure": "a calculated one from the Open Quantum Materials Database"}, "ground_state": {"method": "r²SCAN", "program": "dft", "energy_above_hull_meV_per_atom": 46, "magnetic_order": "none"}, "notes_on_the_results": {"notes": ["The remaining notes are on the crystal's structure and ground state.", "The crystal lies 46 meV per atom above another structure of this formula, one from the Materials Project in space group P4_2/mnm."]}, "run_times": {"this_property": ["r²SCAN single point with band energies, 2 runs (9 atoms, 135 k-points): 9 s (bands at 162 k-points) and 11 s (bands at 259 k-points) on 4 vCPUs (AMD EPYC).", "r²SCAN single point with band energies, 3 runs (9 atoms, 135 k-points): from 5 s (bands at 298 k-points) to 7 s (bands at 320 k-points) on 16 vCPUs (AMD EPYC), summing to 18 s.", "BoltzTraP2, band interpolation and Boltzmann transport (9 atoms, 3 bands, 683 irreducible k-points): 17 s on 4 vCPUs (Intel Xeon).", "Together these used 7.3 vCPU-minutes."]}}